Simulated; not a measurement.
{"material": "amorphous Si₀.₈Hf₀.₂O₂ on SiGe", "family": "amorphous insulators on silicon, germanium and other cubic channels", "design": {"channel": "SiGe", "host": "Si", "guest": "Hf", "share": 0.2, "nitrogen": 0}, "what": "one cell of amorphous Si₀.₈Hf₀.₂O₂", "formula": "Hf7O70Si28", "method": "Quenched from the melt with the learned potential PET-MAD, which also gave the vibrations, and relaxed with its cell in r²SCAN (our DFT code). The gap with vibrations is from one snapshot, so its difference from the gap at rest is noisy. A gap is at Γ. It passes over one filled level for every 20 anions, and up to as many empty ones that are spread over fewer than ten atoms. The optical permittivity is from r²SCAN in VASP.", "check_against_measurements": {"summary": "This method failed its check, against internal photoemission from one group on 12 channels and photoemission from seven groups on silicon. Between channels, a change in the insulator's conduction edge over the channel's valence edge was 0.68 eV off (root mean square), where 0.5 was allowed and predicting no change gives 0.70. A change of insulator was 0.69 eV off for electrons, against 0.64, and 0.87 for holes, against 0.92. Without silica, both were about twice as far off as predicting no change. Against internal photoemission, the conduction edges of insulators other than silica lay 0.5 eV too low on silicon, on average, and 0.5 eV too high on germanium. Barriers for holes were 0.7 eV too high on average, and Al₂O₃'s and HfO₂'s on silicon 0.9 to 2.3 eV too high. Nine of the alloy channels weren't compared, SiGe among them. The channel's gap, which the barrier for electrons subtracts, is unchecked, as are the density, the permittivity and the bonds.", "properties": {}}, "caveats": ["By our own rule, a cell is partly crystallised if its cations' strongest Bragg peak is over half a perfect crystal's. Glassy ones have 0.15 to 0.4 of it, and some lie between.", "The hybrid's gaps of these glasses can miss those of real films by about 2 eV either way. Silica's is 9.9 eV against a measured 8.9 (Afanas'ev and Stesmans, 2000)."], "quench_ps": 13.8, "partly_crystallised": false, "density_g_cm3": 3.176, "optical_permittivity_zz": 2.317, "gap_ev": {"r2scan": 5.39, "hse06": 6.458, "dielectric_dependent_pbe0": 9.042, "dielectric_dependent_pbe0_with_vibrations": 8.847}, "cations": {"Hf": {"anions_around": 5.571, "median_bond_angstrom": 2.026}, "Si": {"anions_around": 4.0, "median_bond_angstrom": 1.62}}, "largest_force_left_ev_angstrom": 0.036, "structure_from_learned_potential": {"lattice_angstrom": [[11.83, 0.0, 0.0], [0.0, 11.83, 0.0], [0.0, 0.0, 11.83]], "sites_fractional": [["Si", 0.8718, 0.8213, 0.9397], ["O", 0.6653, 0.1444, 0.1052], ["Si", 0.2402, 0.0163, 0.3155], ["Si", 0.1886, 0.8161, 0.0173], ["Hf", 0.1469, 0.4039, 0.6387], ["O", 0.4556, 0.2319, 0.1186], ["O", 0.6176, 0.5903, 0.9596], ["Si", 0.3124, 0.995, 0.7165], ["Si", 0.2769, 0.6549, 0.5788], ["O", 0.0142, 0.1145, 0.5571], ["Si", 0.9463, 0.4372, 0.1943], ["O", 0.6078, 0.621, 0.51], ["O", 0.4213, 0.9596, 0.6407], ["O", 0.8064, 0.0473, 0.4954], ["O", 0.3533, 0.7046, 0.2449], ["O", 0.2295, 0.2479, 0.0957], ["O", 0.5349, 0.5248, 0.3199], ["Si", 0.3568, 0.2323, 0.759], ["O", 0.2702, 0.5182, 0.6031], ["O", 0.3096, 0.8341, 0.0779], ["O", 0.3886, 0.6474, 0.013], ["Si", 0.0022, 0.436, 0.8952], ["O", 0.3404, 0.0611, 0.0477], ["Hf", 0.6864, 0.7252, 0.0921], ["Hf", 0.6921, 0.0114, 0.0071], ["O", 0.4011, 0.1862, 0.8786], ["Si", 0.5561, 0.9569, 0.6158], ["O", 0.0218, 0.4224, 0.5241], ["O", 0.8486, 0.3996, 0.1095], ["O", 0.0215, 0.1588, 0.0954], ["O", 0.4688, 0.2789, 0.6899], ["O", 0.3089, 0.9021, 0.3495], ["O", 0.484, 0.4819, 0.0989], ["O", 0.5866, 0.8226, 0.6076], ["Hf", 0.1113, 0.8078, 0.7651], ["O", 0.7804, 0.0561, 0.8736], ["O", 0.6846, 0.4159, 0.4346], ["Si", 0.579, 0.4778, 0.1993], ["Hf", 0.7383, 0.4552, 0.9961], ["O", 0.3196, 0.1139, 0.2579], ["O", 0.8968, 0.9495, 0.24], ["O", 0.173, 0.7014, 0.6528], ["Si", 0.3969, 0.7363, 0.1172], ["Si", 0.0945, 0.2724, 0.0794], ["O", 0.9761, 0.5702, 0.177], ["Si", 0.4105, 0.0567, 0.9325], ["O", 0.6572, 0.2559, 0.5814], ["O", 0.1187, 0.9307, 0.0067], ["Si", 0.5737, 0.501, 0.4495], ["O", 0.8373, 0.1466, 0.6862], ["O", 0.0612, 0.3658, 0.1743], ["O", 0.6608, 0.2221, 0.7927], ["O", 0.5386, 0.0159, 0.9466], ["Si", 0.7777, 0.8863, 0.2455], ["Si", 0.1188, 0.1701, 0.4838], ["O", 0.6982, 0.945, 0.3409], ["O", 0.0611, 0.3275, 0.9573], ["O", 0.6302, 0.3324, 0.9969], ["O", 0.8649, 0.44, 0.887], ["O", 0.1807, 0.2604, 0.5628], ["Si", 0.9684, 0.3464, 0.4271], ["O", 0.05, 0.2438, 0.3876], ["O", 0.1111, 0.7244, 0.0882], ["O", 0.4686, 0.7742, 0.4266], ["Si", 0.4826, 0.5531, 0.9777], ["Si", 0.3353, 0.168, 0.1325], ["O", 0.5299, 0.7618, 0.1262], ["O", 0.8947, 0.7048, 0.0204], ["O", 0.9519, 0.811, 0.8275], ["O", 0.6966, 0.9046, 0.1342], ["O", 0.4358, 0.5035, 0.8586], ["Si", 0.6069, 0.3031, 0.6995], ["O", 0.9107, 0.4137, 0.3262], ["Si", 0.6881, 0.0488, 0.4242], ["Hf", 0.0137, 0.9971, 0.1234], ["O", 0.577, 0.0248, 0.499], ["Si", 0.8821, 0.1369, 0.5606], ["O", 0.6408, 0.0176, 0.7045], ["Si", 0.3469, 0.7721, 0.3632], ["O", 0.774, 0.75, 0.2384], ["O", 0.2899, 0.3521, 0.7456], ["O", 0.0541, 0.4363, 0.7687], ["Si", 0.5223, 0.723, 0.5405], ["O", 0.3467, 0.9721, 0.8465], ["O", 0.2014, 0.7641, 0.89], ["Si", 0.5905, 0.2582, 0.108], ["O", 0.1937, 0.9338, 0.6945], ["O", 0.7336, 0.8126, 0.9406], ["O", 0.6878, 0.5505, 0.1518], ["O", 0.2943, 0.1297, 0.6971], ["O", 0.6155, 0.3454, 0.2134], ["O", 0.1983, 0.0734, 0.435], ["O", 0.1352, 0.9844, 0.239], ["Hf", 0.4308, 0.4635, 0.6948], ["O", 0.0437, 0.5501, 0.9624], ["O", 0.4771, 0.4485, 0.5277], ["Si", 0.0099, 0.637, 0.0629], ["O", 0.4136, 0.6699, 0.6187], ["O", 0.6027, 0.4355, 0.7196], ["O", 0.2656, 0.7005, 0.4508], ["Si", 0.7293, 0.1066, 0.7623], ["O", 0.8548, 0.2679, 0.4887], ["O", 0.6812, 0.1811, 0.3788], ["Si", 0.7101, 0.2866, 0.461], ["O", 0.8928, 0.9347, 0.0129]]}, "structure_after_r2scan": {"lattice_angstrom": [[11.467, -0.025, 0.088], [-0.025, 11.85, -0.004], [0.088, -0.004, 12.142]], "sites_fractional": [["Si", 0.8689, 0.8204, 0.9462], ["O", 0.6863, 0.1455, 0.0989], ["Si", 0.24, 0.0167, 0.3181], ["Si", 0.1884, 0.8265, 0.0226], ["Hf", 0.1436, 0.4016, 0.6442], ["O", 0.4658, 0.2223, 0.1166], ["O", 0.6175, 0.591, 0.968], ["Si", 0.3125, 0.9936, 0.7189], ["Si", 0.2774, 0.6527, 0.5801], ["O", 0.0126, 0.0955, 0.5265], ["Si", 0.9521, 0.4403, 0.199], ["O", 0.6118, 0.6221, 0.4926], ["O", 0.4155, 0.9413, 0.6422], ["O", 0.793, 0.0428, 0.4798], ["O", 0.3325, 0.6961, 0.2477], ["O", 0.2349, 0.2427, 0.0998], ["O", 0.5257, 0.5103, 0.3197], ["Si", 0.3606, 0.232, 0.7584], ["O", 0.2693, 0.5171, 0.6073], ["O", 0.312, 0.8338, 0.0837], ["O", 0.3778, 0.6391, 0.0214], ["Si", 0.0104, 0.4401, 0.9024], ["O", 0.3438, 0.0576, 0.0416], ["Hf", 0.6828, 0.7257, 0.0966], ["Hf", 0.7039, 0.0116, 0.0013], ["O", 0.3981, 0.19, 0.878], ["Si", 0.5525, 0.9537, 0.6101], ["O", 0.0185, 0.4223, 0.53], ["O", 0.8521, 0.4016, 0.117], ["O", 0.0152, 0.1679, 0.0972], ["O", 0.4783, 0.2807, 0.6956], ["O", 0.2938, 0.8941, 0.3479], ["O", 0.4826, 0.4756, 0.0989], ["O", 0.5944, 0.8244, 0.5862], ["Hf", 0.1116, 0.8076, 0.7705], ["O", 0.7883, 0.0425, 0.8591], ["O", 0.6889, 0.416, 0.4306], ["Si", 0.5766, 0.4737, 0.1995], ["Hf", 0.7411, 0.4568, 0.0053], ["O", 0.3287, 0.0997, 0.2498], ["O", 0.8722, 0.972, 0.2365], ["O", 0.1795, 0.7042, 0.6613], ["Si", 0.3857, 0.7264, 0.1248], ["Si", 0.0992, 0.2764, 0.0821], ["O", 0.9788, 0.5739, 0.1797], ["Si", 0.4149, 0.0609, 0.9277], ["O", 0.6656, 0.2598, 0.5806], ["O", 0.1211, 0.943, 0.0253], ["Si", 0.573, 0.4983, 0.4454], ["O", 0.8437, 0.1292, 0.669], ["O", 0.0711, 0.3715, 0.1748], ["O", 0.677, 0.218, 0.7851], ["O", 0.5488, 0.0279, 0.9386], ["Si", 0.7542, 0.8995, 0.2404], ["Si", 0.1253, 0.1694, 0.4835], ["O", 0.6647, 0.9555, 0.3301], ["O", 0.0719, 0.333, 0.9624], ["O", 0.6373, 0.3291, 0.9937], ["O", 0.8691, 0.4424, 0.8971], ["O", 0.1659, 0.25, 0.5815], ["Si", 0.9758, 0.3486, 0.4283], ["O", 0.069, 0.2539, 0.3905], ["O", 0.1075, 0.7328, 0.0885], ["O", 0.4631, 0.7699, 0.4167], ["Si", 0.4786, 0.5499, 0.9818], ["Si", 0.3415, 0.1589, 0.1301], ["O", 0.5222, 0.746, 0.1401], ["O", 0.888, 0.7031, 0.0257], ["O", 0.9507, 0.809, 0.8372], ["O", 0.6761, 0.9074, 0.1281], ["O", 0.4381, 0.5041, 0.8614], ["Si", 0.6208, 0.3034, 0.6997], ["O", 0.9204, 0.4167, 0.3291], ["Si", 0.6682, 0.0538, 0.418], ["Hf", 0.0069, 0.0086, 0.1335], ["O", 0.56, 0.0322, 0.5012], ["Si", 0.8792, 0.1251, 0.5424], ["O", 0.6371, 0.0142, 0.698], ["Si", 0.3342, 0.7651, 0.3628], ["O", 0.7656, 0.7637, 0.2387], ["O", 0.2918, 0.3508, 0.7438], ["O", 0.0593, 0.4418, 0.7767], ["Si", 0.5247, 0.7236, 0.5259], ["O", 0.3514, 0.975, 0.8445], ["O", 0.2026, 0.7808, 0.8962], ["Si", 0.6028, 0.2545, 0.104], ["O", 0.1848, 0.9403, 0.704], ["O", 0.7273, 0.8142, 0.945], ["O", 0.6867, 0.553, 0.1576], ["O", 0.3075, 0.1275, 0.6931], ["O", 0.6234, 0.3438, 0.2058], ["O", 0.22, 0.0841, 0.4351], ["O", 0.1203, 0.0009, 0.2548], ["Hf", 0.4381, 0.4626, 0.6996], ["O", 0.0499, 0.5547, 0.9684], ["O", 0.4815, 0.4494, 0.5339], ["Si", 0.0095, 0.6393, 0.0665], ["O", 0.4182, 0.6725, 0.6103], ["O", 0.6146, 0.4358, 0.7199], ["O", 0.2568, 0.6942, 0.4551], ["Si", 0.7353, 0.0965, 0.7529], ["O", 0.8586, 0.2602, 0.477], ["O", 0.6664, 0.187, 0.3791], ["Si", 0.7102, 0.2871, 0.4587], ["O", 0.8894, 0.9343, 0.0189]]}, "run_times": ["r²SCAN and HSE06 on the channel's crystal in our DFT code (8 atoms): 40 s on 16 vCPUs (AMD EPYC).", "melt, quench and vibrations of the glass with PET-MAD, 6 runs (105 atoms): 878 to 936 s each on 4 vCPUs (Intel Xeon).", "r²SCAN relaxation of the glass in our DFT code, 6 runs (105 atoms): 92 to 231 s each on 16 vCPUs (AMD EPYC, Intel Xeon).", "levels of the glass in our DFT code, once with HSE06 and twice with dielectric-dependent PBE0, 6 runs (105 atoms): 227 to 608 s each on 16 vCPUs (AMD EPYC, Intel Xeon).", "melt and quench of the insulator on the channel with PET-MAD, 10 runs (239 atoms): 597 to 1,427 s each on 16 vCPUs (AMD EPYC, Intel Xeon).", "r²SCAN relaxation of the stack in our DFT code, 10 runs (239 atoms): 244 to 1,088 s each on 16 vCPUs (AMD EPYC, Intel Xeon)."]}